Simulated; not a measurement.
{"formula": "CePO4", "space_group": "P2_1/c", "property": "infrared spectrum", "method": {"name": "r²SCAN+U (U = 1 eV on Ce), from the harmonic vibrations at Γ and the Born charges, with those charges from Berry phases, and with the electronic permittivity in HSE06", "program": "dft", "known_error": "In our tests of r²SCAN on 200 measured infrared and Raman lines of 41 crystals, half of the frequencies were within 1.6% and nine in ten within 7%, soft ones worst, but no intensity was compared with a measurement; none of those tests was on a magnet."}, "notes": ["In our tests HSE06's electronic permittivity was 5% below the measured one in MnO, and 7 to 25% below PBEsol+U's in four oxides.", "By symmetry, the optical modes are 18Ag + 18Bg, seen in Raman spectra alone; and 17Au + 16Bu, seen in infrared spectra alone.", "Only a few kinds of bond are examined in naming a mode's motion, so it may also stretch others.", "The lines are at their harmonic, transverse frequencies. Stability away from Γ wasn't calculated. Intensities are areas, averaged over directions and for a mole of the formula as it's written. A relative one has the largest as 100, and is null where symmetry forbids the line. Brackets give the direction of the field that is absorbed. Only the main shares of the kinetic energy are given.", "The remaining notes are on the crystal's structure and ground state.", "In our tests on UO₂, CeO₂ and CeF₃, the gap in r²SCAN+U was about 1 to 3 eV too narrow (against the measured gaps in Chen and Kaltsoyannis, J. Phys. Chem. C 126, 11426, 2022; Lukens et al., Chemical Science, 2023; and Itoh et al., Journal of Luminescence, 2009).", "r²SCAN+U can choose the wrong magnetic order, or give one to a crystal that really has none."], "caution": "Some of these results are doubtful; see the notes after them.", "structure": {"cell": {"a": 6.478, "b": 7.049, "c": 8.223, "beta": 126.26}, "sites": [["Ce", "4e", 0.1841, 0.1594, 0.2846], ["P", "4e", 0.3069, 0.6632, 0.1946], ["O", "4e", 0.1158, 0.6691, 0.6174], ["O", "4e", 0.1926, 0.5065, 0.2495], ["O", "4e", 0.3318, 0.6058, 0.0261], ["O", "4e", 0.4186, 0.2141, 0.1284]], "relaxed_in": "r²SCAN+U (U = 1 eV on Ce)", "starting_structure": "a measured one from the Crystallography Open Database"}, "values": {"infrared_active_lines": 33, "strongest_line_cm-1": 1016, "its_intensity_km_per_mol": 921, "total_intensity_km_per_mol": 4842, "highest_polar_longitudinal_frequency_cm-1": 1169, "lines": [{"frequency_cm-1": 89, "symmetry": "Bg", "relative_intensity": null, "raman_active": true, "kinetic_energy": "Ce 70%, O 25%"}, {"frequency_cm-1": 89, "symmetry": "Ag", "relative_intensity": null, "raman_active": true, "kinetic_energy": "Ce 81%"}, {"frequency_cm-1": 92, "symmetry": "Au (∥ b)", "relative_intensity": 0, "raman_active": false, "kinetic_energy": "Ce 81%"}, {"frequency_cm-1": 100, "symmetry": "Ag", "relative_intensity": null, "raman_active": true, "kinetic_energy": "Ce 78%"}, {"frequency_cm-1": 117, "symmetry": "Ag", "relative_intensity": null, "raman_active": true, "kinetic_energy": "Ce 92%"}, {"frequency_cm-1": 119, "symmetry": "Bu (⊥ b)", "relative_intensity": 3, "raman_active": false, "kinetic_energy": "Ce 77%, O 16%"}, {"frequency_cm-1": 125, "symmetry": "Au (∥ b)", "relative_intensity": 2, "raman_active": false, "kinetic_energy": "Ce 88%"}, {"frequency_cm-1": 128, "symmetry": "Bg", "relative_intensity": null, "raman_active": true, "kinetic_energy": "Ce 48%, O 47%"}, {"frequency_cm-1": 138, "symmetry": "Bg", "relative_intensity": null, "raman_active": true, "kinetic_energy": "Ce 88%"}, {"frequency_cm-1": 148, "symmetry": "Bg", "relative_intensity": null, "raman_active": true, "kinetic_energy": "Ce 52%, O 41%"}, {"frequency_cm-1": 152, "symmetry": "Bu (⊥ b)", "relative_intensity": 15, "raman_active": false, "kinetic_energy": "O 69%, Ce 21%"}, {"frequency_cm-1": 154, "symmetry": "Ag", "relative_intensity": null, "raman_active": true, "kinetic_energy": "O 83%", "motion": "turns PO₄ groups"}, {"frequency_cm-1": 159, "symmetry": "Au (∥ b)", "relative_intensity": 6, "raman_active": false, "kinetic_energy": "O 64%, Ce 22%"}, {"frequency_cm-1": 168, "symmetry": "Ag", "relative_intensity": null, "raman_active": true, "kinetic_energy": "O 61%, P 24%, Ce 16%", "motion": "shifts PO₄ groups"}, {"frequency_cm-1": 175, "symmetry": "Au (∥ b)", "relative_intensity": 20, "raman_active": false, "kinetic_energy": "O 63%, Ce 24%", "motion": "stretches Ce–O"}, {"frequency_cm-1": 176, "symmetry": "Bg", "relative_intensity": null, "raman_active": true, "kinetic_energy": "O 86%", "motion": "turns PO₄ groups"}, {"frequency_cm-1": 176, "symmetry": "Bu (⊥ b)", "relative_intensity": 15, "raman_active": false, "kinetic_energy": "O 74%, Ce 18%"}, {"frequency_cm-1": 184, "symmetry": "Ag", "relative_intensity": null, "raman_active": true, "kinetic_energy": "O 68%, P 22%", "motion": "shifts PO₄ groups"}, {"frequency_cm-1": 195, "symmetry": "Bu (⊥ b)", "relative_intensity": 22, "raman_active": false, "kinetic_energy": "O 55%, Ce 38%", "motion": "stretches Ce–O"}, {"frequency_cm-1": 201, "symmetry": "Au (∥ b)", "relative_intensity": 9, "raman_active": false, "kinetic_energy": "O 73%, P 17%", "motion": "shifts PO₄ groups"}, {"frequency_cm-1": 206, "symmetry": "Bu (⊥ b)", "relative_intensity": 16, "raman_active": false, "kinetic_energy": "O 60%, P 25%", "motion": "shifts PO₄ groups"}, {"frequency_cm-1": 212, "symmetry": "Bg", "relative_intensity": null, "raman_active": true, "kinetic_energy": "O 68%, P 23%", "motion": "shifts PO₄ groups"}, {"frequency_cm-1": 215, "symmetry": "Ag", "relative_intensity": null, "raman_active": true, "kinetic_energy": "O 83%", "motion": "stretches Ce–O"}, {"frequency_cm-1": 222, "symmetry": "Bg", "relative_intensity": null, "raman_active": true, "kinetic_energy": "O 68%, P 24%", "motion": "shifts PO₄ groups"}, {"frequency_cm-1": 225, "symmetry": "Au (∥ b)", "relative_intensity": 0, "raman_active": false, "kinetic_energy": "O 87%", "motion": "turns PO₄ groups"}, {"frequency_cm-1": 236, "symmetry": "Bu (⊥ b)", "relative_intensity": 11, "raman_active": false, "kinetic_energy": "O 85%", "motion": "turns PO₄ groups"}, {"frequency_cm-1": 244, "symmetry": "Au (∥ b)", "relative_intensity": 3, "raman_active": false, "kinetic_energy": "O 90%", "motion": "turns PO₄ groups"}, {"frequency_cm-1": 246, "symmetry": "Bg", "relative_intensity": null, "raman_active": true, "kinetic_energy": "O 77%, P 20%", "motion": "shifts PO₄ groups"}, {"frequency_cm-1": 248, "symmetry": "Ag", "relative_intensity": null, "raman_active": true, "kinetic_energy": "O 81%", "motion": "turns PO₄ groups"}, {"frequency_cm-1": 270, "symmetry": "Bg", "relative_intensity": null, "raman_active": true, "kinetic_energy": "O 77%, P 17%", "motion": "stretches Ce–O"}, {"frequency_cm-1": 272, "symmetry": "Ag", "relative_intensity": null, "raman_active": true, "kinetic_energy": "O 97%", "motion": "turns PO₄ groups"}, {"frequency_cm-1": 273, "symmetry": "Au (∥ b)", "relative_intensity": 0, "raman_active": false, "kinetic_energy": "O 84%", "motion": "stretches Ce–O"}, {"frequency_cm-1": 282, "symmetry": "Bu (⊥ b)", "relative_intensity": 5, "raman_active": false, "kinetic_energy": "O 94%", "motion": "turns PO₄ groups"}, {"frequency_cm-1": 384, "symmetry": "Bu (⊥ b)", "relative_intensity": 0, "raman_active": false, "kinetic_energy": "O 99%", "motion": "bends PO₄ groups"}, {"frequency_cm-1": 387, "symmetry": "Bg", "relative_intensity": null, "raman_active": true, "kinetic_energy": "O 99%", "motion": "bends PO₄ groups"}, {"frequency_cm-1": 395, "symmetry": "Au (∥ b)", "relative_intensity": 0, "raman_active": false, "kinetic_energy": "O 95%", "motion": "bends PO₄ groups"}, {"frequency_cm-1": 405, "symmetry": "Ag", "relative_intensity": null, "raman_active": true, "kinetic_energy": "O 99%", "motion": "bends PO₄ groups"}, {"frequency_cm-1": 457, "symmetry": "Ag", "relative_intensity": null, "raman_active": true, "kinetic_energy": "O 99%", "motion": "bends PO₄ groups"}, {"frequency_cm-1": 481, "symmetry": "Au (∥ b)", "relative_intensity": 0, "raman_active": false, "kinetic_energy": "O 94%", "motion": "bends PO₄ groups"}, {"frequency_cm-1": 488, "symmetry": "Bu (⊥ b)", "relative_intensity": 0, "raman_active": false, "kinetic_energy": "O 97%", "motion": "bends PO₄ groups"}, {"frequency_cm-1": 504, "symmetry": "Bg", "relative_intensity": null, "raman_active": true, "kinetic_energy": "O 98%", "motion": "bends PO₄ groups"}, {"frequency_cm-1": 522, "symmetry": "Au (∥ b)", "relative_intensity": 15, "raman_active": false, "kinetic_energy": "O 78%, P 22%", "motion": "bends PO₄ groups"}, {"frequency_cm-1": 527, "symmetry": "Ag", "relative_intensity": null, "raman_active": true, "kinetic_energy": "O 74%, P 26%", "motion": "bends PO₄ groups"}, {"frequency_cm-1": 546, "symmetry": "Bu (⊥ b)", "relative_intensity": 19, "raman_active": false, "kinetic_energy": "O 72%, P 28%", "motion": "bends PO₄ groups"}, {"frequency_cm-1": 550, "symmetry": "Bg", "relative_intensity": null, "raman_active": true, "kinetic_energy": "O 80%, P 19%", "motion": "bends PO₄ groups"}, {"frequency_cm-1": 555, "symmetry": "Au (∥ b)", "relative_intensity": 0, "raman_active": false, "kinetic_energy": "O 79%, P 21%", "motion": "bends PO₄ groups"}, {"frequency_cm-1": 560, "symmetry": "Ag", "relative_intensity": null, "raman_active": true, "kinetic_energy": "O 74%, P 26%", "motion": "bends PO₄ groups"}, {"frequency_cm-1": 562, "symmetry": "Bu (⊥ b)", "relative_intensity": 2, "raman_active": false, "kinetic_energy": "O 80%, P 19%", "motion": "bends PO₄ groups"}, {"frequency_cm-1": 579, "symmetry": "Bg", "relative_intensity": null, "raman_active": true, "kinetic_energy": "O 78%, P 21%", "motion": "bends PO₄ groups"}, {"frequency_cm-1": 603, "symmetry": "Bu (⊥ b)", "relative_intensity": 31, "raman_active": false, "kinetic_energy": "O 69%, P 31%", "motion": "bends PO₄ groups"}, {"frequency_cm-1": 612, "symmetry": "Ag", "relative_intensity": null, "raman_active": true, "kinetic_energy": "O 72%, P 28%", "motion": "bends PO₄ groups"}, {"frequency_cm-1": 613, "symmetry": "Bg", "relative_intensity": null, "raman_active": true, "kinetic_energy": "O 75%, P 25%", "motion": "bends PO₄ groups"}, {"frequency_cm-1": 621, "symmetry": "Au (∥ b)", "relative_intensity": 0, "raman_active": false, "kinetic_energy": "O 72%, P 27%", "motion": "bends PO₄ groups"}, {"frequency_cm-1": 950, "symmetry": "Au (∥ b)", "relative_intensity": 23, "raman_active": false, "kinetic_energy": "O 88%", "motion": "stretches P–O"}, {"frequency_cm-1": 952, "symmetry": "Bu (⊥ b)", "relative_intensity": 6, "raman_active": false, "kinetic_energy": "O 91%", "motion": "stretches P–O"}, {"frequency_cm-1": 959, "symmetry": "Bg", "relative_intensity": null, "raman_active": true, "kinetic_energy": "O 98%", "motion": "stretches P–O symmetrically"}, {"frequency_cm-1": 966, "symmetry": "Ag", "relative_intensity": null, "raman_active": true, "kinetic_energy": "O 96%", "motion": "stretches P–O symmetrically"}, {"frequency_cm-1": 983, "symmetry": "Au (∥ b)", "relative_intensity": 88, "raman_active": false, "kinetic_energy": "O 69%, P 31%", "motion": "stretches P–O antisymmetrically"}, {"frequency_cm-1": 989, "symmetry": "Ag", "relative_intensity": null, "raman_active": true, "kinetic_energy": "O 61%, P 39%", "motion": "stretches P–O antisymmetrically"}, {"frequency_cm-1": 990, "symmetry": "Bu (⊥ b)", "relative_intensity": 17, "raman_active": false, "kinetic_energy": "O 65%, P 35%", "motion": "stretches P–O antisymmetrically"}, {"frequency_cm-1": 1012, "symmetry": "Ag", "relative_intensity": null, "raman_active": true, "kinetic_energy": "O 61%, P 39%", "motion": "stretches P–O antisymmetrically"}, {"frequency_cm-1": 1016, "symmetry": "Bu (⊥ b)", "relative_intensity": 100, "raman_active": false, "kinetic_energy": "O 60%, P 40%", "motion": "stretches P–O antisymmetrically"}, {"frequency_cm-1": 1021, "symmetry": "Bg", "relative_intensity": null, "raman_active": true, "kinetic_energy": "O 57%, P 42%", "motion": "stretches P–O antisymmetrically"}, {"frequency_cm-1": 1025, "symmetry": "Au (∥ b)", "relative_intensity": 0, "raman_active": false, "kinetic_energy": "O 58%, P 42%", "motion": "stretches P–O antisymmetrically"}, {"frequency_cm-1": 1052, "symmetry": "Ag", "relative_intensity": null, "raman_active": true, "kinetic_energy": "O 57%, P 43%", "motion": "stretches P–O antisymmetrically"}, {"frequency_cm-1": 1060, "symmetry": "Bg", "relative_intensity": null, "raman_active": true, "kinetic_energy": "O 58%, P 42%", "motion": "stretches P–O antisymmetrically"}, {"frequency_cm-1": 1070, "symmetry": "Bg", "relative_intensity": null, "raman_active": true, "kinetic_energy": "O 57%, P 42%", "motion": "stretches P–O antisymmetrically"}, {"frequency_cm-1": 1071, "symmetry": "Bu (⊥ b)", "relative_intensity": 94, "raman_active": false, "kinetic_energy": "O 58%, P 42%", "motion": "stretches P–O antisymmetrically"}, {"frequency_cm-1": 1087, "symmetry": "Au (∥ b)", "relative_intensity": 4, "raman_active": false, "kinetic_energy": "O 58%, P 42%", "motion": "stretches P–O antisymmetrically"}]}, "ground_state": {"method": "r²SCAN+U", "program": "dft", "energy_above_hull_meV_per_atom": 0, "magnetic_order": "ferromagnetic", "kind_of_order_is_decided_in_this_method": false}, "notes_on_the_results": {"notes": ["The second strongest line, at 1071 cm⁻¹, is 94% as strong as the strongest, so a small error could make them change places.", "The Born charges, as means over directions and each element's atoms, are 4.26 for Ce, 3.65 for P and −1.98 for O. A line's dipole needn't follow from the mean Born charges, since their principal values run from −2.95 to −1.04 for O.", "The remaining notes are on the crystal's structure and ground state.", "One compound that might be among its lowest competing phases, Ce₁₆O₂₇ (from the Materials Project, space group P1, with 86 atoms in its primitive cell), went uncalculated, so the energy above the hull may be too low.", "The magnetic order is undecided, since the lowest states are too close to rank with confidence.", "The gap depends on the order: in r²SCAN+U and on the same k-points, another state, with opposed spins and no net moment, has a gap that is 0.07 eV wider."]}, "run_times": {"this_property": ["r²SCAN+U finite-difference Γ-point phonons with their ground state (24 atoms, 48 k-points, spin-polarised): 40 min on 16 vCPUs (AMD EPYC).", "r²SCAN+U single point with Berry-phase polarisation, 37 runs (24 atoms, 100 k-points, spin-polarised): 3.0 to 4.8 min each on 16 vCPUs (AMD EPYC), summing to 2.3 h.", "HSE06 single point (24 atoms, 16 k-points, spin-polarised): 9.8 min on 16 vCPUs (AMD EPYC).", "HSE06 DFPT permittivity and Born charges with their ground state (24 atoms, 16 k-points, spin-polarised): 36 min on 32 vCPUs (AMD EPYC).", "Together these used 70 vCPU-hours."]}}